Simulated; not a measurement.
{"formula": "LaCuZn4", "space_group": "P-6m2", "property": "electric field gradients and quadrupole couplings", "method": {"name": "r²SCAN", "program": "dft", "known_error": "In our tests on 74 crystals, 83 quadrupole couplings of various elements lay typically 10% from the measured ones, and within 25% four times in five, though small ones can be far off."}, "notes": ["The gradients are for atoms at rest. Vzz is the tensor's principal value of largest size. A coupling is the size of eQVzz/h, for the isotope's tabulated quadrupole moment Q (Stone, IAEA, INDC(NDS)-0833, 2021). A site's number counts its element's sites in the structure's order."], "caution": "Some of these results are doubtful; see the notes after them.", "structure": {"cell": {"a": 5.333, "c": 4.22}, "sites": [["La", "1a", 0, 0, 0], ["Cu", "1c", "1/3", "2/3", 0], ["Zn", "1e", "2/3", "1/3", 0], ["Zn", "3k", 0.4975, 0.5025, 0.5]], "relaxed_in": "r²SCAN", "starting_structure": "a guess, made by putting other elements into another crystal's structure, and relaxing or resizing it with learned potentials"}, "values": {"sites": {"La": {"Vzz_1e21_V_per_m2": 0.78, "asymmetry": 0.0, "isotope": "139La", "quadrupole_coupling_size_MHz": 3.91, "highest_NQR_line_MHz": 0.837}, "Cu": {"Vzz_1e21_V_per_m2": -2.76, "asymmetry": 0.0, "Vzz_axis": "along c", "isotope": "63Cu", "quadrupole_coupling_size_MHz": 14.7, "highest_NQR_line_MHz": 7.33}, "Zn1": {"Vzz_1e21_V_per_m2": -3.44, "asymmetry": 0.0, "isotope": "67Zn", "quadrupole_coupling_size_MHz": 10.2, "highest_NQR_line_MHz": 3.05}, "Zn2": {"Vzz_1e21_V_per_m2": -2.16, "asymmetry": 0.23, "isotope": "67Zn", "quadrupole_coupling_size_MHz": 6.37, "highest_NQR_line_MHz": 1.89}}}, "ground_state": {"method": "r²SCAN", "program": "dft", "energy_above_hull_meV_per_atom": 0, "magnetic_order": "none"}, "notes_on_the_results": {"notes": ["By Löwdin's projections, Cu's d orbitals hold 9.77 electrons, and dxy + dx²−y² − (dxz + dyz)/2 − dz² is 0.00, with z along the axis of Vzz. These counts move charge from anions to cations, so they compare only between sites with like neighbours, and to about 0.03 electron. A positive imbalance makes Vzz more positive, but uneven p orbitals, which aren't counted, often outweigh it.", "At La, Zn1 and Zn2, a coarser mesh of k-points may change the gradient by up to a quarter, or by 0.04 × 10²¹ V/m² where it is small."]}, "run_times": {"this_property": ["r²SCAN single point with electric field gradients, 2 runs (6 atoms): 37 s (2,160 k-points) and 65 s (4,275 k-points) on 4 vCPUs (AMD EPYC).", "r²SCAN single point (6 atoms, 972 k-points): 26 s on 4 vCPUs (AMD EPYC).", "Together these used 8.5 vCPU-minutes."]}}